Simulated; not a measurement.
{"title": "H• breaking the Si–Si chain bond of (*Si)(*SiF)₂SiF, on Si(110), with one F on each top Si atom", "sort": "a radical's attack on a chain bond", "process": "chemical etching, by neutral molecules or atoms in a vacuum, with no ions, light or solvent", "equation": "(*Si)(*SiF)₂SiF + H(g) → Si49–H85–Si58, with the radical bridging the two atoms whose bond has parted", "notation": "A star marks an atom that is bound to the rest of the solid, a dot a dangling bond, and (g) one molecule or atom in the gas.", "surface": "Si(110), with one F on each top Si atom. It was made from the H-ended face, with F in place of each H.", "molecules": ["H, hydrogen atom"], "series": [{"series": "A radical breaks one of a surface atom's bonds (the surface: Si(110), with one F on each top Si atom; the site: 1; the bond: to *SiF (a chain bond); the atom's end groups: F; the atom's bonds to the solid: 3; the atom that the radical attacks: the reacting one)", "what_changes": "the etchant", "here": "H"}, {"series": "A radical breaks one of a surface atom's bonds (the etchant: H; the surface: Si(110), with one F on each top Si atom; the site: 1; the atom's end groups: F; the atom's bonds to the solid: 3; the atom that the radical attacks: the reacting one; the kind of bond: one to the solid)", "what_changes": "the bond", "here": "to *SiF (a chain bond)"}, {"series": "A radical breaks one of a surface atom's bonds (the etchant: H; the atom's end groups: F; the atom's bonds to the solid: 3; the atom that the radical attacks: the reacting one; the kind of bond: one to the solid)", "what_changes": "the surface and its site, and where an atom has unlike bonds the one that breaks", "here": "Si(110), with one F on each top Si atom; site 1; (*Si)(*SiF)₂SiF; bond to *SiF (a chain bond)"}, {"series": "A radical breaks one of a surface atom's bonds (the etchant: H; the surface: Si(110), with one F on each top Si atom; the site: 1; the atom's end groups at first: F; the atom that the radical attacks: the reacting one; the kind of bond: one to the solid; the earlier steps' gas: F₂)", "what_changes": "the number of earlier steps on that atom, and where an atom has unlike bonds the one that breaks", "here": "0, (*Si)(*SiF)₂SiF, bond to *SiF (a chain bond)"}], "method": {"slab": "The slab was cut from the bulk crystal, with 5 atomic layers and an H-capped back. The lowest layer and its H are held. For this record DFT relaxed all but the 24 held atoms of the slab's 84 (Si₆₀H₁₂F₁₂), in a periodic cell of 11.53 by 10.87 Å at 90° (1.25 nm²) that is 22.5 Å high. The cell's sides and the held atoms' places were set beforehand, with our DFT code, another plane-wave PAW code.", "dft": "Plane-wave PAW DFT in VASP 6.6.1, with a cutoff of 500 eV, a 2×2 mesh of k-points shifted from Γ by 0.5 and 0.5 of a step, Gaussian smearing of 0.01 eV and a dipole correction. Each gas is one molecule in a box, at the same cutoff. The PAW datasets are VASP's F_GW_new, H_GW and Si, whose projectors are applied in real space on slabs. Structures were converged on r²SCAN+rVV10's own forces, to 0.03 eV/Å unless a doubt says otherwise, by our optimiser, in which a learned potential only chooses the next point. Each energy is then a single point from a fresh start, with its total moment held at a whole number. Where a closed shell on a slab had orbitals that polarise easily, or a narrow gap, a start with opposed moments was tried too, and a triplet if that won, if the gap was narrow or, in r²SCAN+rVV10, if one atom had filled and empty levels close together. A molecule with a small gap was tried at other total moments. Other methods began from r²SCAN+rVV10's moments, and on a slab kept an open shell's total. The lowest state is given, and that search can miss a lower one. The values in HSE06-D3(BJ), rev-vdW-DF2 and RPBE are such single points on r²SCAN+rVV10's structures, and not those methods' own minima or saddles. RPBE has no dispersion term, so can put a state that dispersion binds, as it does a large adsorbed molecule, far too high. Short launches in RPBE start each run, seed its spins, and print the charges of r²SCAN+rVV10's orbitals, which they then hold still. Their energies and forces, of which VASP can warn, aren't used. HSE06's exact exchange is on VASP's coarser grid (PRECFOCK = Fast), which by an estimate puts about 1% of such cases off by 0.02 to 0.05 eV, or over 10% of a small value.", "search": "Paths were searched with the potential PET-MAD (PET-MAD-S 1.6, learned from r²SCAN without spin), with D3(BJ) added. From 2 choices of reacting atoms it relaxed 80 poses with the bonds half made, tried to climb from 6 of them to saddles, and drove the bonds from 26 other starts, and found 0 paths. A path, or another reaction altogether, may exist. Beside those counts, a second search from 25 new starts, with another learned potential, offered DFT no further path. Paths that begin after some other reaction were refused. That was so for 29 of the first search's tries, so another reaction may come first. Products with no other broken bond were also sought from every side of the bond. In a further try DFT led the etchant to the bond along 5 open lines, which PET-MAD had helped to choose. On a line, one of the etchant's atoms was held near points 0.2 Å apart while the rest relaxed roughly, and was then let go. Saddles were sought freely from the humps of any line that ended as asked. Of 5 starts, 3 gave the step's new bonds with no other change, and 2 took the etchant to another atom or bond. DFT then repeated 2 refused starts, from this try or the earlier searches, with the same step at any atom that is equivalent by symmetry now counting. That gave no whole path that could be used.", "zero_point_terms": "They are harmonic, from the vibrations of 9 atoms at and around the reacting bonds, with all the others held. DFT's are from central differences of 0.03 Å, which soften the turning of an X–H, so that a free H₂'s or HF's reads up to about 200i cm⁻¹. "}, "known_errors": ["For five abstractions of H from silanes and germane by H or Br atoms in the gas, whose measured activation energies are 0.03 to 0.22 eV, r²SCAN+rVV10 and HSE06-D3(BJ) gave no barrier, and CCSD(T) on r²SCAN+rVV10's paths was 67% too low, so all missed our mark. The highest step of one atom's removal didn't predict the measured activation energies of eight whole etches of Si and SiO₂, and missed our mark. Three of those, all by halogens or their atoms, had a stage for which no path to a stable product was found, and the other five were off by 0.8 eV on average (about 80%). These checks, and any counts of repeated searches, are from calculations in our DFT code, another code. The quickest 26 of 28 steps that were searched afresh in both codes had the same sort of outcome, though in one a search found only a part of the path. Their r²SCAN+rVV10 barriers and other energies differed by a mean 0.018 eV (under 2%), and by at most 0.05 eV but for two reaction energies (0.13 and 0.28 eV), whose searches probably found different products. The other 2 weren't compared.", "In a random 44 steps with a whole barrier, a harder search from another seed moved that by a mean 0.04 eV (3%), and lowered no highest saddle by over 0.05 eV, but in two it found only a barrier 0.3 or 0.5 eV (5 or 48%) higher. Of eight with a partial or stray path, it lowered one by 1.05 eV (75% of those barriers' mean). Of 11 with no barrier, it gave a saddle in one. ", "Energies are electronic ones, extrapolated to no smearing, with no zero-point, thermal or entropy terms and no spin–orbit coupling. They hold for this slab and coverage, and the slab's size wasn't varied for this case.", "So the lack of a path doesn't show that this step is hard."], "doubts": ["Semilocal DFT spreads an unpaired electron too widely, which usually lowers a radical's barriers, and can remove them."], "reacting_bonds": {"mechanism_searched": "The radical binds to the reacting Si atom, and the bond parts. An attack on the bond's other atom is another step.", "where_the_product's_search_began": "directly", "bonds_to_form": ["Si49–H85"], "bonds_to_break": ["Si49–Si58"]}, "outcome": "No path for this step was found, so the barrier is unknown. The search ended thus: “The search with the potential found no path.” The product is the lowest that a separate search with the potential found, relaxed by DFT.", "values": [{"quantity": "barrier", "definition": "No path was found.", "eV": null}, {"quantity": "reaction energy", "definition": "The energy of the surface after the step less that of the reactants apart. It's negative where the step releases energy.", "eV": {"r²SCAN+rVV10": -0.44, "HSE06-D3(BJ)": -0.25, "rev-vdW-DF2": -0.54, "RPBE": -0.22}, "agreement": "The slab's 3 methods with dispersion agree on the sign, and span 0.29 eV, or 66% of r²SCAN+rVV10's value. RPBE, without dispersion, has the same sign as r²SCAN+rVV10.", "zero_point_term_to_add_eV": {"r²SCAN+rVV10": 0.16}}], "notes": ["HSE06-D3(BJ)'s values, and any that build on them, are less sure for the surface after the step, where r²SCAN+rVV10's gap is under 0.3 eV, since exact exchange on so few k-points can open a false gap."], "states": {"about": "All of these are r²SCAN+rVV10's, unless a key names another method. An atom's number is its place in the cell, and a bonded neighbour is any atom within about 1.3 times the sum of the covalent radii, which at a saddle can be a mere contact. Energies count from the surface before the step, with any arriving gas far away. Stiff vibrations are the harmonic ones above 1300 cm⁻¹, of the atoms around the reacting bonds alone. An atom's moment is that within its Voronoi cell. A slab's gap and edges are those of the whole thin slab at its k-points, surface states and underside included, so they aren't the material's own. Those points omit Γ, so they can overstate even the slab's gap, and serve only to compare states. The dipole is the whole cell's, and is positive where its positive end is on top. Bader's charges are left out where their basins were doubtful, and on a slab with covalent bonds between like atoms, where their signs can mislead. Hirshfeld's are on another scale, and are usually several times smaller. ", "in_order": [{"state": "the surface before the step", "is": "a minimum", "lengths_Å": {"Si49–Si58": 2.35}, "bonded_neighbours_Å": {"Si49": "F73 1.61, Si56 2.34, Si58 2.35, Si46 2.36", "Si58": "F82 1.61, Si49 2.35, Si51 2.35, Si40 2.36"}, "hirshfeld_charges_e": {"Si49": 0.18, "Si58": 0.18}, "gap_eV": {"r²SCAN+rVV10": 2.0, "HSE06-D3(BJ)": 2.43}, "band_edges_from_the_vacuum_eV": {"r²SCAN+rVV10": {"highest_filled": -7.02, "lowest_empty": -5.02}, "HSE06-D3(BJ)": {"highest_filled": -7.4, "lowest_empty": -4.97}}, "dipole_e_Å": -1.21}, {"state": "the arriving gas", "is": "an atom of H", "bonded_neighbours_Å": {"H85": "none"}, "hirshfeld_charges_e": {"H85": 0.0}, "moments_muB": {"molecule": 1.0, "H85": 1.0}}, {"state": "the surface after the step", "is": "a minimum", "energy_eV": -0.44, "lengths_Å": {"Si49–H85": 1.63, "Si49–Si58": 3.2}, "stiff_vibrations_per_cm": [1508], "bonded_neighbours_Å": {"Si49": "F73 1.59, H85 1.63, Si56 2.30, Si46 2.32", "Si58": "F82 1.59, H85 1.63, Si51 2.30, Si40 2.32", "H85": "Si49 1.63, Si58 1.63"}, "hirshfeld_charges_e": {"Si49": 0.25, "Si58": 0.25, "H85": -0.08}, "moments_muB": {"cell": 1.0, "Si49": 0.14, "Si58": 0.14}, "gap_eV": {"r²SCAN+rVV10": 0.23, "HSE06-D3(BJ)": 0.41}, "band_edges_from_the_vacuum_eV": {"r²SCAN+rVV10": {"highest_filled": -5.21, "lowest_empty": -4.98}, "HSE06-D3(BJ)": {"highest_filled": -5.31, "lowest_empty": -4.91}}, "dipole_e_Å": -1.1, "other_bonds_since_the_reactants": "Si58–H85 formed"}]}, "structures": {"about": "Positions in Å of the reacting groups and the atoms that hold them, with the vacuum along +z. The minima and saddles are r²SCAN+rVV10's. The slab is periodic in its plane, so two bonded atoms may be printed a cell apart.", "the surface before the step": "Si40 7.69 6.79 12.96; Si46 5.76 2.73 12.96; Si49 5.76 4.09 14.88; Si51 9.61 4.09 14.89; Si56 3.84 5.43 14.88; Si58 7.69 5.43 14.89; F73 5.76 3.13 16.17; F82 7.69 6.38 16.18", "the surface after the step": "Si40 7.71 6.84 12.93; Si46 5.76 2.68 12.93; Si49 5.41 3.86 14.89; Si51 9.70 4.03 14.87; Si56 3.78 5.49 14.87; Si58 8.07 5.65 14.89; F73 5.36 2.89 16.15; F82 8.11 6.62 16.15; H85 6.74 4.75 15.21"}, "run_times": ["search for the step's paths with the learned potential PET-MAD and D3(BJ), 2 runs (85 atoms): 187 to 1,579 s each on 16 vCPUs (AMD EPYC).", "starts for a second search with the learned potential PET-MAD and D3(BJ), 2 runs (85 atoms): 98 to 203 s each on 8 vCPUs (AMD EPYC).", "searches for saddles and their ends with a learned potential, and not DFT, 2 runs (85 atoms): 18 to 86 s each on one shared H100.", "search for the lowest product with the learned potential PET-MAD and D3(BJ) (85 atoms): 236 s on 16 vCPUs (AMD EPYC).", "single points on a second search's paths with the learned potential PET-MAD and D3(BJ) (85 atoms): 31 s on 4 vCPUs (AMD EPYC).", "single points of a molecule or a capped cluster in HSE06-D3(BJ), ωB97M-V, r²SCAN+rVV10, in a triple-zeta basis, in PySCF, 3 runs (1 to 15 atoms): 7 to 243 s each on 8 vCPUs (AMD EPYC, Intel Xeon).", "CCSD(T) of a molecule or a capped cluster in a triple-zeta basis, with MP2 in a quadruple-zeta one, in PySCF, 2 runs (1 to 14 atoms): 4 to 98 s each on 8 vCPUs (AMD EPYC).", "CCSD(T) of a molecule or a capped cluster in a triple-zeta basis, with MP2 in a quadruple-zeta one, in PySCF (15 atoms): 408 s on 16 vCPUs (Intel Xeon).", "search for open lines to the bond with the learned potential PET-MAD and D3(BJ) (85 atoms): 186 s on 16 vCPUs (Intel Xeon).", "search for an intact product with the learned potential PET-MAD and D3(BJ) (85 atoms): 308 s on 16 vCPUs (AMD EPYC)."]}